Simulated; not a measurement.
{"series": "Guests making the same hops into vacancies of amorphous W₂N, in which only the guest changes", "guest": "Li", "host": "amorphous W₂N", "what": "One Li atom on a site of W, hopping into a vacancy of that site's element beside it. A real glass needn't diffuse by vacancies, which can close up, above all when it's warm.", "method": "Plane-wave PAW DFT in our DFT code, in neutral cells at the host's own lattice, with a Gaussian smearing of 0.1 eV and no vibrational terms. r²SCAN relaxed the atoms to about 0.025 eV/Å, and ran climbing-image elastic bands to 0.06, at the one k-point (¼, ¼, ¼) and without the program's default test that a top has only one unstable direction. Its energies are single points with a search for lower electronic states, on a shifted 2×2×2 mesh, with a smooth cutoff centred on 510 eV, and are extrapolated to no smearing. PBEsol and RPBE have the same structures, scaled to the host's volume in that functional, with no relaxation or search of their own, so a very low barrier can come out negative. They start from r²SCAN's state, or for a foreign guest from V to Ni afresh, with a moment on it.", "search": "The learned potential PET-MAD-S 1.6 tried 24 random vacancies, each with up to three of its nearest like atoms. 23 stayed open at both ends of a hop with a barrier, and each took its easiest such hop. r²SCAN ran 12 of them for the host's own atom, and these are among those that it confirmed. So they aren't a fair sample of all its sites, and probably favour that atom over a guest. A guest starts from that atom's band. The potential also relaxed three bowed paths for it, and r²SCAN ran the lowest that went another way, if that was about as low. Other neighbours' hops, and the vacancy's way back round the guest, weren't tried.", "definitions": "The substitution energy is that of exchanging a host atom for the guest, with both elements as reservoirs. It and the binding count from any lower state to which the host relaxed once its atom was put back (host_settled_by_eV). A vacancy's formation energy is against its own element too. The binding is positive where the guest makes the vacancy cheaper to form. The barrier is the path's top over its start. The activation over the host's own atom is the guest's barrier, less that atom's on the same hop and less the binding. An element's reference is its crystal, relaxed in each functional: body-centred cubic Li; body-centred cubic W. A rate is (kT/h) exp(−barrier/kT), with that prefactor assumed, for a guest that is already at the start. It ignores the hop back, and so is no rate of diffusion. Neighbours lie within 0.45 Å of the sum of the two covalent radii. Charges and volumes are Bader's, and are null where the program warned of unstable basins at or beside the guest, and for Be, whose charges proved erratic. Moments are Hirshfeld's, and in a host that is otherwise no magnet a small one on the cell alone may be an artefact. atoms_near lists those within 3.6 Å of the guest, by their x, y and z from it in Å. band is at the one k-point, and gives each image's distance of the guest from its start in Å, and its energy in eV. Of the other bands, an unfinished one was usually stopped as too high, so its top is no saddle, and one to no well ends under 0.05 eV below its top. band's_warnings are the program's own codes. estimated_change_at_a_relaxed_volume_eV comes from the pressures and the bulk modulus, and isn't included in any value.", "lab_check": "This sort of host hasn't been checked. In metallic glasses, changes between guests in the main method's mean activation over the host's own atom missed those in measured activation energies of diffusion by 105% of their size.", "known_errors": "Sites differ, and one guest's barriers in one host scatter by a median 60% of their mean. A missed path leaves a barrier too high. Twice as many bowed paths from another seed moved 48 barriers by a mean of 0.000 eV (0.0% of their mean size). Going from the one k-point to the mesh moved 1309 barriers of voids and vacancies by a mean of 0.05 eV (5% of their mean size), and a 3×3×3 mesh then moved 16 voids' barriers by a mean of 0.02 eV (1% of their mean size). VASP's r²SCAN, on the same structures, differed from 23 barriers by a mean of 0.005 eV (0.5% of their mean size). The test of a top's order left 13 voids' barriers unchanged, 12 of them in metallic glasses. Three more, in trial cells of nitrides, gave no comparison, as the repeat found a lower start. No larger cell was tried.", "the_host": {"cells": "3 periodic cells with no surface, chosen from four or five for a low energy and no strong Bragg peak, though so small a cell can be partly ordered or demixed. Learned potentials quenched them from the melt (PET-MAD-S 1.6 at about 300 K/ps), with springs to keep hot anions from pairing. The learned PET-MAD-S 1.6 annealed each briefly and kept whichever of 520 or more local disturbances, swaps of unlike atoms among them, lowered it, and r²SCAN relaxed it to about zero stress. Such a glass can still settle further, and a deposited film can be more porous, less pure or crystalline.", "atoms_in_a_cell": {"N": 36, "W": 72}, "in_r²SCAN_without_spin": {"density_g_cm3": 16.05, "one_cell's_rough_bulk_modulus_GPa": 280, "states_at_the_Fermi_level_per_eV_and_atom": 0.44, "mean_Bader_charges_e": {"N": -1.51, "W": 0.76}}}, "over_the_hops": {"on_W_sites": {"substitution_energy_eV": {"count": 4, "mean": {"r²SCAN": 0.46, "PBEsol": 0.57, "RPBE": 0.43}, "r²SCAN's_range": [-0.08, 1.0], "r²SCAN's_standard_error": 0.23, "methods'_agreement_beyond_0.05_eV": {"on_each_member's_sign": {"agree": 3, "disagree": 1}, "on_each_pair's_order": {"agree": 6, "disagree": 0}}}, "binding_to_the_vacancy_eV": {"count": 3, "mean": {"r²SCAN": 0.12, "PBEsol": 0.03, "RPBE": 0.12}, "r²SCAN's_range": [-0.08, 0.42], "r²SCAN's_standard_error": 0.15, "methods'_agreement_beyond_0.05_eV": {"on_each_member's_sign": {"agree": 2, "disagree": 0, "too_close_to_tell": 1}, "on_each_pair's_order": {"agree": 3, "disagree": 0}}}, "barrier_eV": {"count": 3, "mean": {"r²SCAN": 0.34, "PBEsol": 0.36, "RPBE": 0.34}, "r²SCAN's_range": [0.17, 0.52], "r²SCAN's_standard_error": 0.1, "methods'_agreement_beyond_0.05_eV": {"on_each_member's_sign": {"agree": 3, "disagree": 0}, "on_each_pair's_order": {"agree": 3, "disagree": 0}}}, "activation_over_the_host's_own_atom_eV": {"count": 3, "mean": {"r²SCAN": -1.71, "PBEsol": -1.51, "RPBE": -1.61}, "r²SCAN's_range": [-2.14, -1.47], "r²SCAN's_standard_error": 0.21, "methods'_agreement_beyond_0.05_eV": {"on_each_member's_sign": {"agree": 3, "disagree": 0}, "on_each_pair's_order": {"agree": 2, "disagree": 1}}}}}, "hops": [{"hop": 1, "cell": 1, "between_sites_of": "W", "doubts": ["Some of these results are doubtful; see the notes after them."], "barrier_eV": {"r²SCAN": 0.17, "PBEsol": 0.13, "RPBE": 0.18}, "end_over_start_eV": {"r²SCAN": -0.68, "PBEsol": -0.71, "RPBE": -0.45}, "substitution_energy_eV": {"r²SCAN": 0.27, "PBEsol": 0.3, "RPBE": 0.21}, "binding_to_the_vacancy_eV": {"r²SCAN": 0.42, "RPBE": 0.4}, "activation_over_the_host's_own_atom_eV": {"r²SCAN": -1.53, "PBEsol": -1.26, "RPBE": -1.46}, "barrier_of_the_host's_own_atom_eV": {"r²SCAN": 1.27, "PBEsol": 1.15, "RPBE": 1.23}, "vacancy's_formation_energy_with_no_guest_eV": {"r²SCAN": 0.19, "PBEsol": 0.34, "RPBE": 0.08}, "log10_of_the_hop's_rate_per_s": {"100 °C": {"r²SCAN": 10.6, "PBEsol": 11.1, "RPBE": 10.5, "spread": 0.6}, "400 °C": {"r²SCAN": 11.9, "PBEsol": 12.2, "RPBE": 11.8, "spread": 0.4}}, "in_r²SCAN": {"with_no_vacancy": {"distance_from_the_site_Å": 0.5, "neighbours": {"N": {"count": 1, "shortest_Å": 2.1, "mean_Å": 2.1}, "W": {"count": 11, "shortest_Å": 2.51, "mean_Å": 2.83}}, "charge_e": 0.82, "volume_Å³": 2.7, "moment_μB": 0.0}, "at_the_start": {"neighbours": {"N": {"count": 2, "shortest_Å": 2.08, "mean_Å": 2.1}, "W": {"count": 9, "shortest_Å": 2.68, "mean_Å": 2.92}}, "charge_e": 0.85, "volume_Å³": 3.1, "moment_μB": 0.0, "atoms_near": "N -0.53 -0.54 -1.94; N -0.49 1.06 1.78; W -1.80 1.04 -1.70; W 0.33 -0.65 2.59; W 0.93 -1.86 -1.74; W 1.34 2.06 1.39; W 2.68 0.80 -0.73; W 0.66 2.63 -1.09; W -1.30 2.72 0.78; W 1.58 -2.55 1.10; W -2.50 0.39 1.98; N -1.63 -1.38 2.42; W 3.05 -0.41 1.56; W 0.98 0.64 -3.25"}, "at_the_top": {"neighbours": {"N": {"count": 2, "shortest_Å": 2.11, "mean_Å": 2.26}, "W": {"count": 8, "shortest_Å": 2.63, "mean_Å": 2.95}}, "charge_e": 0.86, "volume_Å³": 3.3, "moment_μB": 0.0, "atoms_near": "N 0.02 0.06 -2.10; N 0.05 1.73 1.68; N -0.97 -0.73 2.22; W 0.98 0.04 2.44; W 1.55 -1.20 -1.85; W -1.24 1.64 -1.80; W -1.94 1.02 1.85; W 2.18 -1.88 0.94; W -1.59 -1.39 -2.24; W 0.26 -3.16 -0.78; N -1.74 -2.65 -0.79; W 3.04 1.16 -0.73; W 1.89 2.66 1.27; W -0.75 3.37 0.67"}, "moving_most_across_the_top": "the guest", "at_the_end": {"neighbours": {"N": {"count": 4, "shortest_Å": 2.09, "mean_Å": 2.21}, "W": {"count": 7, "shortest_Å": 2.77, "mean_Å": 3.03}}, "charge_e": 0.89, "volume_Å³": 3.2, "moment_μB": 0.0}, "jump_Å": 3.83, "neighbours_left_behind": 10, "other_atoms_that_moved_over_1_Å": [], "band": [[0.0, 0.0], [0.8, 0.14], [1.5, -0.03], [2.2, -0.26], [2.7, -0.36], [3.4, -0.54], [3.8, -0.69]], "moved_with_spin": false, "rise_in_the_cell's_pressure_from_start_to_top_GPa": -0.23, "estimated_change_at_a_relaxed_volume_eV": {"barrier": -0.02}}, "notes_on_the_results": {"doubts": ["At the end, the guest lies over 1 Å from its place in the hop of the host's own atom."]}}, {"hop": 2, "cell": 1, "between_sites_of": "W", "barrier_eV": {"r²SCAN": 0.32, "PBEsol": 0.32, "RPBE": 0.31}, "end_over_start_eV": {"r²SCAN": -0.13, "PBEsol": -0.18, "RPBE": -0.11}, "substitution_energy_eV": {"r²SCAN": 1.0, "PBEsol": 1.06, "RPBE": 0.93}, "binding_to_the_vacancy_eV": {"r²SCAN": 0.0, "PBEsol": 0.04, "RPBE": 0.02}, "activation_over_the_host's_own_atom_eV": {"r²SCAN": -1.47, "PBEsol": -1.32, "RPBE": -1.34}, "barrier_of_the_host's_own_atom_eV": {"r²SCAN": 1.78, "PBEsol": 1.6, "RPBE": 1.62}, "vacancy's_formation_energy_with_no_guest_eV": {"r²SCAN": 1.09, "PBEsol": 1.42, "RPBE": 1.06}, "log10_of_the_hop's_rate_per_s": {"100 °C": {"r²SCAN": 8.6, "PBEsol": 8.5, "RPBE": 8.8, "spread": 0.3}, "400 °C": {"r²SCAN": 10.8, "PBEsol": 10.7, "RPBE": 10.9, "spread": 0.2}}, "in_r²SCAN": {"with_no_vacancy": {"distance_from_the_site_Å": 0.1, "neighbours": {"W": {"count": 11, "shortest_Å": 2.54, "mean_Å": 2.82}}, "charge_e": 0.82, "volume_Å³": 2.9, "moment_μB": 0.0}, "at_the_start": {"neighbours": {"W": {"count": 11, "shortest_Å": 2.52, "mean_Å": 2.92}}, "charge_e": 0.83, "volume_Å³": 3.1, "moment_μB": 0.0, "atoms_near": "W -1.57 1.53 1.24; W 2.05 -1.10 -1.10; W -2.01 -1.41 1.25; W 0.84 -2.25 1.47; W 0.87 1.26 -2.36; W -0.23 -2.76 -0.93; W 2.50 0.35 1.64; W -0.30 -0.20 3.00; W -0.65 -0.80 -2.97; W 0.26 3.21 -0.22; W 0.77 2.30 2.28; N 2.03 2.47 -0.95"}, "at_the_top": {"neighbours": {"W": {"count": 9, "shortest_Å": 2.51, "mean_Å": 2.92}}, "charge_e": 0.84, "volume_Å³": 3.3, "moment_μB": 0.0, "atoms_near": "W -0.43 1.29 2.11; W 0.43 -1.06 -2.29; W 1.98 1.01 -1.53; W -0.93 -1.66 2.06; W -1.85 -2.19 -0.48; W 0.80 -2.98 -0.14; W -2.88 0.45 1.26; N -3.13 -0.04 -0.71; N -1.57 2.49 -1.41; W 3.00 -1.27 -0.28; W 1.34 2.94 0.60; W -2.33 -0.54 -2.44; W -1.66 3.08 0.53; N -2.86 -1.69 1.30"}, "moving_most_across_the_top": "the guest", "at_the_end": {"neighbours": {"N": {"count": 2, "shortest_Å": 2.04, "mean_Å": 2.23}, "W": {"count": 11, "shortest_Å": 2.68, "mean_Å": 2.93}}, "charge_e": 0.84, "volume_Å³": 3.0, "moment_μB": 0.0}, "jump_Å": 2.54, "neighbours_left_behind": 7, "other_atoms_that_moved_over_1_Å": [], "band": [[0.0, 0.0], [0.4, 0.04], [0.9, 0.17], [1.4, 0.25], [1.6, 0.22], [2.2, -0.03], [2.5, -0.19]], "moved_with_spin": false, "rise_in_the_cell's_pressure_from_start_to_top_GPa": 0.06, "estimated_change_at_a_relaxed_volume_eV": {"barrier": 0.0}}}, {"hop": 3, "cell": 2, "between_sites_of": "W", "barrier_eV": {"r²SCAN": 0.52, "PBEsol": 0.63, "RPBE": 0.54}, "end_over_start_eV": {"r²SCAN": -0.12, "PBEsol": 0.01, "RPBE": 0.03}, "substitution_energy_eV": {"r²SCAN": -0.08, "PBEsol": 0.06, "RPBE": -0.11}, "binding_to_the_vacancy_eV": {"r²SCAN": -0.08, "PBEsol": -0.2, "RPBE": -0.08}, "activation_over_the_host's_own_atom_eV": {"r²SCAN": -2.14, "PBEsol": -1.96, "RPBE": -2.03}, "barrier_of_the_host's_own_atom_eV": {"r²SCAN": 2.74, "PBEsol": 2.79, "RPBE": 2.66}, "vacancy's_formation_energy_with_no_guest_eV": {"PBEsol": 0.62, "RPBE": 0.01}, "log10_of_the_hop's_rate_per_s": {"100 °C": {"r²SCAN": 5.8, "PBEsol": 4.3, "RPBE": 5.5, "spread": 1.5}, "400 °C": {"r²SCAN": 9.2, "PBEsol": 8.4, "RPBE": 9.1, "spread": 0.8}}, "in_r²SCAN": {"with_no_vacancy": {"distance_from_the_site_Å": 0.2, "neighbours": {"N": {"count": 1, "shortest_Å": 2.0, "mean_Å": 2.0}, "W": {"count": 11, "shortest_Å": 2.76, "mean_Å": 2.94}}, "charge_e": 0.85, "volume_Å³": 3.0, "moment_μB": 0.0}, "at_the_start": {"neighbours": {"N": {"count": 1, "shortest_Å": 2.0, "mean_Å": 2.0}, "W": {"count": 10, "shortest_Å": 2.72, "mean_Å": 2.96}}, "charge_e": 0.85, "volume_Å³": 3.1, "moment_μB": 0.0, "atoms_near": "N -0.63 0.40 -1.85; N -0.05 -1.38 2.19; W 1.75 -1.62 1.31; W -1.39 2.06 -1.15; W -0.10 2.47 1.26; W 0.15 -1.29 -2.45; W -2.44 0.53 1.50; W 2.33 1.14 1.38; W 2.69 -0.76 -1.07; W 0.33 0.41 3.03; W 1.55 2.77 -0.97; W -1.82 -2.13 1.81; W 1.00 1.24 -3.07; N 2.15 -2.70 -0.35; N -3.02 1.76 -0.02"}, "at_the_top": {"neighbours": {"N": {"count": 2, "shortest_Å": 2.03, "mean_Å": 2.12}, "W": {"count": 5, "shortest_Å": 2.68, "mean_Å": 2.77}}, "charge_e": 0.87, "volume_Å³": 3.3, "moment_μB": 0.0, "atoms_near": "N 0.57 1.16 -1.57; N -1.17 -1.77 0.65; W 1.20 -0.51 -2.34; N -0.49 -1.62 -2.09; N 1.11 -0.59 2.38; W -1.32 1.48 1.82; W -0.74 -1.12 2.35; N -2.77 0.38 0.55; W 0.35 -2.76 -0.76; W -0.18 2.77 -0.81; N -1.86 2.66 0.24; W 2.92 -0.81 1.63; N -2.54 0.87 -2.28"}, "moving_most_across_the_top": "the guest", "at_the_end": {"neighbours": {"N": {"count": 5, "shortest_Å": 2.06, "mean_Å": 2.19}, "W": {"count": 8, "shortest_Å": 2.9, "mean_Å": 3.02}}, "charge_e": 0.89, "volume_Å³": 3.1, "moment_μB": 0.0}, "jump_Å": 2.81, "neighbours_left_behind": 6, "other_atoms_that_moved_over_1_Å": [], "band": [[0.0, 0.0], [0.0, 0.04], [0.1, -0.01], [0.2, 0.02], [0.3, 0.04], [0.8, 0.2], [1.1, 0.38], [1.5, 0.49], [2.0, 0.27], [2.4, 0.0], [2.8, -0.14]], "band's_warnings": ["neb_end_point"], "moved_with_spin": false, "rise_in_the_cell's_pressure_from_start_to_top_GPa": 0.4, "estimated_change_at_a_relaxed_volume_eV": {"barrier": 0.01}}}, {"hop": 4, "cell": 3, "between_sites_of": "W", "no_barrier": "The guest hardly rests at its start, as its path rises by under 0.05 eV, on the band or in the single points.", "no_binding": "The guest's places with and without the vacancy are 1.0 Å apart, so the difference between two sites might count as binding.", "substitution_energy_eV": {"r²SCAN": 0.67, "PBEsol": 0.87, "RPBE": 0.68}, "barrier_of_the_host's_own_atom_eV": {"r²SCAN": 0.93, "PBEsol": 0.78, "RPBE": 0.89}, "vacancy's_formation_energy_with_no_guest_eV": {"PBEsol": 1.9, "RPBE": 1.42}, "in_r²SCAN": {"with_no_vacancy": {"distance_from_the_site_Å": 0.1, "neighbours": {"W": {"count": 11, "shortest_Å": 2.6, "mean_Å": 2.84}}, "charge_e": 0.82, "volume_Å³": 2.9, "moment_μB": 0.0}, "at_the_start": {"neighbours": {"W": {"count": 8, "shortest_Å": 2.59, "mean_Å": 2.81}}, "charge_e": 0.83, "volume_Å³": 3.3, "moment_μB": 0.0, "atoms_near": "W -0.38 -2.56 -0.13; W 1.88 1.95 0.09; W -1.63 -1.04 1.91; W 0.56 1.30 -2.33; W -1.15 1.78 1.85; W -0.62 -1.13 -2.54; N 0.28 2.81 -1.00; W 2.07 -1.90 1.07; W 2.85 -0.22 -1.14; N -2.55 2.09 -0.71; W 0.13 0.01 3.56"}}}], "run_times": ["r²SCAN relaxations and elastic bands in our DFT code, for a hop into a vacancy, 6 runs (107 atoms): 28 to 108 s each on one H200.", "searches for lower electronic states, and single points in r²SCAN, PBEsol and RPBE, in our DFT code, 11 runs (107 to 108 atoms): 32 to 92 s each on one H200.", "a search for paths on the learned potential PET-MAD-S 1.6, 4 runs (107 atoms): 181 to 790 s each on 4 vCPUs (AMD EPYC).", "r²SCAN relaxations in our DFT code, of a guest on the host's site, 4 runs (108 atoms): 160 to 194 s each on 8 vCPUs (AMD EPYC).", "searches for lower electronic states, and single points in r²SCAN, PBEsol and RPBE, in our DFT code, 4 runs (108 atoms): 553 to 1,080 s each on 16 vCPUs (AMD EPYC).", "r²SCAN relaxations and elastic bands in our DFT code, for a hop into a vacancy, 2 runs (107 atoms): 199 to 657 s each on 16 vCPUs (AMD EPYC).", "r²SCAN relaxation of an element's crystal in our DFT code, 2 runs (1 atoms): 8 to 9 s each on 8 vCPUs (AMD EPYC).", "PBEsol relaxation of an element's crystal in our DFT code, 2 runs (1 atoms): 7 s each on 8 vCPUs (AMD EPYC).", "RPBE relaxation of an element's crystal in our DFT code, 2 runs (1 atoms): 6 to 8 s each on 8 vCPUs (AMD EPYC)."]}